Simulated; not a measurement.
{"formula": "Ba2Mg12Ag5", "space_group": "R-3m", "property": "orbital make-up of the electronic states", "method": {"name": "r²SCAN, with Löwdin's projections of the states", "program": "our DFT code", "known_error": "In our tests on 61 crystals, our DFT code and VASP agreed within 0.05 eV on a centre and 1 point on a share nine times in ten, but another choice of orbitals often changes a share by 10 to 60% of itself, and typically moves a centre by 0.1 eV, or by 0.3 for an early metal's d and 0.7 for a metal's p."}, "notes": ["Our DFT code projects the states on free atoms' orbitals, made orthogonal by Löwdin's method, and our own script averages over energy, so counts and shares are approximate.", "A shell's centre is the mean energy of the middle 80% of its filled states, over all its element's atoms, and its marks are the means around their 10% and 90% points. Its count includes its share of the bonds, so a formally empty shell has one too.", "Energies are from the Fermi level, and states are counted down to −12 eV, or −17 for Ba 5p. A shell may have gaps between its marks, so its centre is a mean and needn't be a level. Weight in a distant band can pull a mark far out, and the centre too.", "Densities of states are of both spins, and are converged to about 5%, except beside narrow peaks and in dips. Those at the Fermi level are averaged over about 0.1 eV, so beside a steep edge they take in its tail.", "The empty d shell of Ba is projected on for the shares, and not for the counts.", "The d shell of Ba is wide enough to take in part of the neighbours' states, so its weight at the Fermi level can be too high.", "These states are calculated without spin–orbit coupling, which would split Ba 5p."], "caution": "Some of these results are doubtful; see the notes after them.", "values": {"filled_shells": {"Ba 5p": {"electrons_per_atom": 6.0, "centre_eV": -13.84, "lower_mark_eV": -14.0, "upper_mark_eV": -13.8}, "Ag 4d": {"electrons_per_atom": 9.9, "centre_eV": -5.14, "lower_mark_eV": -5.6, "upper_mark_eV": -4.3}}, "states_at_the_fermi_level_per_eV_per_atom": 0.44, "mean_states_per_eV_per_atom_in_ranges_from_the_fermi_level": {"−1.5 to 0 eV": 0.43, "−0.3 to 0 eV": 0.46, "0 to 0.3 eV": 0.4, "0 to 1.5 eV": 0.37}, "shares_at_the_fermi_level_percent": {"Ba 5d": 29, "Ag 4d": 2, "the rest": 70}, "states_at_the_fermi_level_per_eV_per_atom_of_its_element": {"Ba 5d": 1.21, "Ag 4d": 0.025}}, "structure": {"cell": {"a": 10.292, "c": 14.775}, "sites": [["Ba", "6c", 0, 0, 0.3559], ["Mg", "18f", 0.2846, 0, 0], ["Mg", "18h", 0.1478, 0.8522, 0.1843], ["Ag", "6c", 0, 0, 0.0972], ["Ag", "9d", 0.5, 0, 0.5]], "relaxed_in": "r²SCAN", "starting_structure": "a calculated one from the Alexandria database"}, "ground_state": {"method": "r²SCAN", "program": "our DFT code", "energy_above_hull_meV_per_atom": 45, "magnetic_order": "none"}, "notes_on_the_results": {"notes": ["Within 1.5 eV of the Fermi level the density of states, per eV and atom and averaged over about 0.1 eV, is highest (0.50) at −0.50 eV. Within 1.5 eV of the Fermi level it is lowest (0.28) at +1.35 eV.", "The rest of the states lies in shells that aren't named, such as most elements' outer s, or in no orbital, as between the atoms. At the Fermi level it is so large that the named shells are a poor description. Most metals' empty p shells aren't projected on, so their neighbours' counts and shares take in part of that weight."]}, "run_times": {"this_property": ["Our DFT code, r²SCAN single point with density of states, 2 runs (19 atoms, 5×5×5 k-mesh, 9×9×9 k-mesh for the density of states): 31 to 84 s each on 16 vCPUs.", "Of these, the runs added for the analysis of the shells (methods run: r²SCAN) used 22 vCPU-minutes.", "Of these, the runs added for the analysis of the Fermi level (methods run: r²SCAN) used 8.3 vCPU-minutes.", "A calculation may also rest on runs that weren't added for it."]}}